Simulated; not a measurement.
{"formula": "C6H4O4N2·2H2O", "space_group": "P-1", "property": "Bader charges", "method": {"name": "r²SCAN+rVV10, with Bader's analysis of the density", "program": "our DFT code", "known_error": "In our tests on over 100 crystals, our DFT code's and VASP's mean charges of an element differed by 0.01 e in the median, and by about 0.3 e at most, in perchlorates, where our DFT code's match a calculation with all the electrons."}, "notes": ["Sites are numbered by element in the order of the structure's list, and are given only where an element's atoms differ by 0.05 e or more.", "A Bader charge is not an oxidation state: in a salt it's usually smaller, and in an alloy it also counts how the atoms share the space.", "Our own script averages the atoms' charges, and gives any maximum of the density on a bond between two like atoms of a non-metal or metalloid to those atoms.", "The remaining notes are on the crystal's structure and ground state.", "A measured crystal that otherwise matches it is reported with a distortion to a lower symmetry, which the calculated one lacks.", "In a crystal of molecules, the gap in r²SCAN+rVV10 was typically 35 to 45% narrower than by G₀W₀ in our tests."], "values": {"mean_charges_e": {"C": 0.98, "H": 0.52, "O": -1.25, "N": -1.27}, "charges_of_unlike_sites_e": {"C1": 0.59, "C2": 0.61, "C3": 1.73, "H1": 0.63, "H2": 0.68, "H3": 0.14, "H4": 0.64}, "mean_basin_volumes_Å3": {"C": 7.0, "H": 2.5, "O": 16.2, "N": 13.7}}, "structure": {"cell": {"a": 6.524, "b": 5.063, "c": 6.767, "alpha": 100.7, "beta": 118.34, "gamma": 98.13}, "sites": [["C", "2i", 0.1072, 0.9846, 0.2191], ["C", "2i", 0.1966, 0.2057, 0.1611], ["C", "2i", 0.2308, 0.9726, 0.4669], ["H", "2i", 0.2229, 0.5166, 0.8902], ["H", "2i", 0.2323, 0.7352, 0.6634], ["H", "2i", 0.3563, 0.3716, 0.2919], ["H", "2i", 0.4461, 0.7737, 0.0572], ["O", "2i", 0.1476, 0.7381, 0.4903], ["O", "2i", 0.311, 0.696, 0.8962], ["O", "2i", 0.3934, 0.1699, 0.6267], ["N", "2i", 0.0887, 0.2196, 0.9419]], "relaxed_in": "r²SCAN+rVV10", "starting_structure": "a measured one from the Crystallography Open Database"}, "ground_state": {"method": "r²SCAN+rVV10", "program": "our DFT code", "energy_above_hull_meV_per_atom": 164, "magnetic_order": "none"}, "notes_on_the_results": {"notes": ["The remaining notes are on the crystal's structure and ground state.", "Its volume ends 10% smaller than in the measured structure from which it began. The calculation leaves out thermal and zero-point expansion.", "The crystal's relaxation began in space group P-1 with 44 atoms in the primitive cell, and ended within 0.03 Å of a smaller cell in that group."]}, "run_times": {"this_property": ["Our DFT code, r²SCAN+rVV10 single point with Bader charges (22 atoms, 240 k-points): 19 s on 16 vCPUs (Intel Xeon)."]}}